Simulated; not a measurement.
{"compound": "Zr(C7H14NO)4", "formula": "C28H56N4O4Zr", "g_per_mol": 604.0, "ligands_with_charges_guessed_from_their_bond_lengths": {"C7H14NO": "CC(C)N=C([O-])C(C)C, bound by 1 N and 1 O"}, "crystal": "The start is a measured structure (at 150 K, Amanda L. Catherall et al., 2016, doi:10.1039/C6TC03631G; COD 7235122). As it's used here, it's in P-1 and is made of molecules, with 4 C28H56N4O4Zr in a primitive cell.", "method": "Plane-wave PAW DFT in VASP 6.6.1, at 520 eV, without spin–orbit coupling. rev-vdW-DF2 relaxed the crystal, with its cell and in its starting symmetry unless a mode at Γ proved clearly unstable, and the free molecule. r²SCAN-D4, r²SCAN+rVV10 and, in all but the dearest crystals, PBE0-D4 are single points on those structures. The compound is taken to stay this crystal and to evaporate whole: melting, other crystal forms, the loss of a ligand and decomposition weren't calculated, so a value doesn't show that it can be sublimed. Each molecule is in a cube that keeps it over 9 Å from its images, with a dipole correction. The crystal's k-mesh is 2×1×1 for its energies, in a primitive cell of 11.8×15.7×19.0 Å, and repeats over at least 10.5 Å for its relaxation. PBE0's exact exchange is cut off at 7 Å in both phases. No larger or smaller molecule was tried in the vapour. Its vibrations weren't calculated, so it has no vapour pressure, and the crystal's stability is untested.", "known_errors": ["In a check against measurements, rev-vdW-DF2 met our marks for enthalpies and temperatures, but missed our mark for changes between like compounds. They're mostly halides, carbonyls, cyclopentadienyls and β-diketonates, with no amide or alkoxide. Some vibrations, single points and gases' shapes were redone after its first scores.", "On 69 measured crystals the enthalpy's mean error was 13% in rev-vdW-DF2, 13% in r²SCAN-D4, 19% in r²SCAN+rVV10 and 11% in PBE0-D4, with biases of +8%, +3%, +17% and +3%. Part of that is the measurements', as two of one compound differ by 13% on average, in the 39 that have several. In rev-vdW-DF2 the change between 92 like pairs was off by 14 kJ/mol (81% of its mean size), with the right sign in 40 of the 53 changes of 10 kJ/mol or more.", "On 29, the kelvins at which a measured pressure is reached were off by 8%, 12%, 8% and 12%, in that order of methods, and the pressures by a mean 1.0, 1.6, 1.0 and 1.7 powers of ten. For the 16 metal-organics, hypothetical packings included, log10 of the calculated pressure over the measured one averaged +1.2, +1.9, +0.1 and +2.4, and 9 M(acac)3's entropies of sublimation were 12 to 20% too high, which r²SCAN+rVV10's high enthalpies offset.", "Hypothetical packings were off by 24% in 25 enthalpies and 15% in 6 temperatures, in rev-vdW-DF2. The worst temperature, ZrBr4's, was off by -44%.", "A second DFT program, our DFT code, repeated 44 early crystals' static energies on the same structures. It differed by a mean 1.5% in r²SCAN+rVV10, but was always lower in rev-vdW-DF2: by 4 to 7% for compounds with carbon, and by up to 18% for halides.", "In small crystals, 680 eV (six tested) or finer grids (five) moved the static energies by 0.6% at most. Another 3 Å on the least vacuum and the mesh's least repeat (eleven) moved them by up to 0.3%, or 2% in SbI3. A larger cell for the vibrations moved six crystals' entropies by up to 1.6%, and their lowest optical modes by up to 7%, but in 39 whose first cell had forces of over 0.04 eV/Å it moved the entropy by up to 6%, and in 17 of those a low mode by 10 to 58%. ", "For a random 30 early molecules of over 35 atoms, a longer search of the gas's shapes, from another seed, gained at most 0.6 kJ/mol (0.3% of the static energy). "], "spin": {"net_unpaired_electrons": "0", "about": "No other spin of the crystal's own molecule was calculated."}, "sublimation": [{"change": "Zr(C7H14NO)4, crystal → Zr(C7H14NO)4, gas", "static_energy_kJ_per_mol": {"rev-vdW-DF2": 158.7, "r²SCAN-D4": 134.0, "r²SCAN+rVV10": 162.8, "PBE0-D4": 125.5, "range": "37.3 kJ/mol, 26% of their mean size"}, "enthalpy_at_298_K_kJ_per_mol_guessed_as_2RT_less": {"rev-vdW-DF2": 153.8, "r²SCAN-D4": 129.0, "r²SCAN+rVV10": 157.8, "PBE0-D4": 120.5, "range": "37.3 kJ/mol, 27% of their mean size"}}], "parts_of_the_first_static_energy_kJ_per_mol": {"parting_the_rigid_molecules_in_rev-vdW-DF2": 172.8, "their_relaxing_in_the_gas_in_rev-vdW-DF2": -14.1, "the_D4_term_of_r²SCAN-D4": 101.0, "the_D4_term_of_PBE0-D4": 155.8}, "in_rev-vdW-DF2": {"mean_bonds_Å": {"measured": {"Zr–O": 2.197, "Zr–N": 2.292}, "relaxed_crystal": {"Zr–O": 2.221, "Zr–N": 2.305}, "gas": {"Zr–O": 2.224, "Zr–N": 2.296}}, "crystal": {"density_g_per_cm3": 1.255, "short_contacts_between_molecules_Å": {"O···H": 2.3, "H···H": 2.11, "C···H": 2.76}, "space_group": "P-1", "hall_symbol": "-P 1", "cell_Å_and_degrees": [11.79, 15.66, 19.023, 68.123, 79.801, 81.932], "fractional_sites": "Zr 0.7089 0.7867 0.2527; Zr 0.1836 0.2843 0.2398; O 0.5227 0.8205 0.2886; O 0.8430 0.7206 0.3299; O 0.6736 0.9287 0.1741; O 0.7967 0.6786 0.2078; O 0.1416 0.3629 0.3184; O 0.3111 0.3184 0.1335; O 0.1875 0.1749 0.3547; O 0.0858 0.2734 0.1549; N 0.5966 0.6783 0.3453; N 0.7374 0.8437 0.3423; N 0.8572 0.8748 0.1730; N 0.6346 0.7512 0.1636; N 0.1397 0.4404 0.1951; N 0.3731 0.3045 0.2406; N 0.2520 0.1347 0.2539; N 0.9889 0.2577 0.2694; C 0.6696 0.5590 0.4578; C 0.6391 0.5215 0.3445; C 0.5746 0.9117 0.4099; C 0.7209 0.0112 0.3091; C 0.0452 0.8604 0.2150; C 0.0249 0.7998 0.1133; C 0.4537 0.6965 0.1553; C 0.4781 0.8666 0.1103; C 0.2926 0.7854 0.3297; C 0.3692 0.7189 0.4571; C 0.8051 0.7323 0.5082; C 0.9925 0.6969 0.4340; C 0.7066 0.0985 0.0598; C 0.7928 0.9805 0.9993; C 0.7871 0.5372 0.1457; C 0.8395 0.6879 0.0389; C 0.5956 0.5807 0.3937; C 0.7011 0.9176 0.3729; C 0.9815 0.8749 0.1474; C 0.5394 0.7713 0.1182; C 0.3819 0.7168 0.3757; C 0.8858 0.7651 0.4320; C 0.7980 0.0178 0.0629; C 0.7480 0.6389 0.1051; C 0.5041 0.7370 0.3361; C 0.8203 0.7785 0.3663; C 0.7798 0.9390 0.1392; C 0.7228 0.6906 0.1601; C 0.1098 0.4904 0.0617; C 0.2241 0.5824 0.1040; C 0.4647 0.2032 0.3526; C 0.4245 0.3746 0.3247; C 0.4402 0.0614 0.2203; C 0.2898 0.1092 0.1313; C 0.7868 0.3034 0.3107; C 0.9259 0.2279 0.4059; C 0.1768 0.5524 0.3180; C 0.9724 0.5038 0.3484; C 0.5218 0.3105 0.0471; C 0.5482 0.4304 0.1015; C 0.2437 0.0026 0.4643; C 0.1073 0.9737 0.3875; C 0.9594 0.1219 0.1610; C 0.8541 0.2797 0.1098; C 0.1231 0.5215 0.1266; C 0.4577 0.2991 0.2900; C 0.3106 0.0725 0.2148; C 0.8912 0.2327 0.3308; C 0.0797 0.5253 0.2879; C 0.5174 0.3312 0.1201; C 0.2241 0.0095 0.3848; C 0.9033 0.2069 0.1795; C 0.1216 0.4426 0.2648; C 0.3986 0.3173 0.1674; C 0.2245 0.1082 0.3286; C 0.9925 0.2477 0.2034; H 0.6721 0.4848 0.4930; H 0.6344 0.5986 0.4952; H 0.7586 0.5772 0.4333; H 0.7264 0.5387 0.3148; H 0.5819 0.5344 0.3010; H 0.6419 0.4476 0.3801; H 0.5462 0.9687 0.4315; H 0.5632 0.8459 0.4583; H 0.5192 0.9153 0.3679; H 0.6718 0.0212 0.2621; H 0.8134 0.0145 0.2860; H 0.6937 0.0678 0.3313; H 0.0354 0.7900 0.2571; H 0.0096 0.9098 0.2437; H 0.1381 0.8693 0.1956; H 0.1200 0.7961 0.1001; H 0.9986 0.7324 0.1544; H 0.9887 0.8134 0.0602; H 0.4198 0.6930 0.2141; H 0.4948 0.6277 0.1582; H 0.3803 0.7121 0.1225; H 0.4060 0.8802 0.0768; H 0.5375 0.9214 0.0814; H 0.4444 0.8701 0.1670; H 0.3118 0.8566 0.3175; H 0.2054 0.7748 0.3620; H 0.2926 0.7776 0.2745; H 0.4356 0.6722 0.4901; H 0.2835 0.6978 0.4882; H 0.3773 0.7892 0.4547; H 0.7257 0.7783 0.5084; H 0.8488 0.7277 0.5559; H 0.7799 0.6629 0.5188; H 0.9674 0.6266 0.4480; H 0.0429 0.6952 0.4781; H 0.0482 0.7156 0.3786; H 0.6199 0.0783 0.0620; H 0.7256 0.1576 0.0064; H 0.7036 0.1212 0.1084; H 0.8640 0.9276 0.9970; H 0.7107 0.9492 0.0092; H 0.7978 0.0368 0.9431; H 0.8618 0.5310 0.1754; H 0.8126 0.5027 0.1037; H 0.7176 0.5005 0.1886; H 0.8137 0.7622 0.0131; H 0.8508 0.6590 0.9933; H 0.9231 0.6802 0.0598; H 0.5062 0.5644 0.4204; H 0.7545 0.9104 0.4173; H 0.0008 0.9428 0.1031; H 0.5744 0.7717 0.0600; H 0.3677 0.6464 0.3805; H 0.9138 0.8332 0.4237; H 0.8847 0.0418 0.0548; H 0.6683 0.6426 0.0809; H 0.0921 0.5505 0.0106; H 0.0386 0.4454 0.0784; H 0.1897 0.4506 0.0478; H 0.3055 0.5428 0.0923; H 0.2331 0.6071 0.1497; H 0.2110 0.6431 0.0521; H 0.5287 0.1988 0.3899; H 0.4904 0.1493 0.3274; H 0.3797 0.1893 0.3876; H 0.3367 0.3667 0.3564; H 0.4251 0.4437 0.2796; H 0.4855 0.3702 0.3638; H 0.4868 0.0116 0.1948; H 0.4557 0.0369 0.2803; H 0.4773 0.1287 0.1905; H 0.3153 0.1803 0.1026; H 0.1982 0.1102 0.1264; H 0.3412 0.0647 0.1020; H 0.7138 0.2852 0.3573; H 0.7571 0.3075 0.2577; H 0.8101 0.3725 0.3027; H 0.9537 0.2950 0.3993; H 0.9986 0.1759 0.4228; H 0.8515 0.2110 0.4514; H 0.2003 0.4962 0.3703; H 0.1471 0.6146 0.3322; H 0.2553 0.5668 0.2757; H 0.9065 0.4773 0.3292; H 0.9340 0.5674 0.3580; H 0.9955 0.4514 0.4025; H 0.5009 0.2395 0.0600; H 0.6087 0.3195 0.0142; H 0.4589 0.3576 0.0111; H 0.4840 0.4805 0.0688; H 0.6337 0.4419 0.0665; H 0.5500 0.4452 0.1535; H 0.3264 0.0291 0.4623; H 0.1740 0.0431 0.4879; H 0.2449 0.9301 0.5036; H 0.1030 0.9019 0.4276; H 0.0948 0.9760 0.3307; H 0.0353 0.0164 0.4070; H 0.8927 0.0850 0.1530; H 0.0062 0.0734 0.2074; H 0.0214 0.1429 0.1082; H 0.8130 0.3413 0.1220; H 0.7890 0.2508 0.0919; H 0.9242 0.3015 0.0618; H 0.0428 0.5629 0.1384; H 0.5443 0.3105 0.2559; H 0.2762 0.0036 0.2429; H 0.8662 0.1636 0.3385; H 0.0552 0.5838 0.2373; H 0.5811 0.2827 0.1552; H 0.2940 0.9672 0.3632; H 0.8328 0.1853 0.2273"}, "gas": {"Zr(C7H14NO)4": {"search": "The learned potential OrbMol-v2 relaxed 40 shaken starts, with any groups turned, and no other isomer tried. DFT relaxed the shape that it has in the crystal's start, and the potential's lowest. They ended within 0.3 kJ/mol.", "ligand_atoms_at_bonding_distance": "Zr has 4 N and 4 O", "dipole_D": 0.36, "structure_Å": "Zr -0.003 0.013 -0.013; O -0.612 0.495 2.079; O 0.892 -1.902 -0.727; O 0.875 2.024 0.305; O -1.190 -0.438 -1.829; N -1.385 -1.370 1.182; N 1.837 -0.903 1.002; N 1.463 0.935 -1.527; N -1.891 1.217 -0.541; C -1.281 -3.807 0.959; C -3.148 -2.485 -0.103; C 2.187 -0.751 3.421; C 3.505 0.692 1.826; C 3.620 0.274 -2.479; C 1.457 -0.306 -3.645; C -4.012 1.699 0.583; C -2.046 3.268 0.799; C -2.315 0.603 4.254; C -1.477 -1.778 4.393; C 2.633 -4.036 1.193; C 2.928 -3.684 -1.292; C 2.689 4.146 -0.078; C 1.112 4.162 -2.067; C -3.436 -0.390 -3.532; C -2.313 1.876 -3.736; C -2.192 -2.583 1.089; C 2.839 -0.671 2.038; C 2.184 0.724 -2.782; C -2.784 2.295 -0.119; C -2.163 -0.723 3.506; C 2.905 -3.008 0.080; C 2.157 3.353 -1.274; C -2.997 0.873 -2.788; C -1.381 -0.549 2.213; C 1.867 -1.898 0.138; C 1.512 2.052 -0.835; C -2.030 0.550 -1.666; H -1.880 -4.730 0.907; H -0.601 -3.882 1.822; H -0.672 -3.722 0.047; H -2.576 -2.380 -1.037; H -3.808 -1.608 -0.003; H -3.776 -3.388 -0.168; H 2.939 -0.596 4.212; H 1.718 -1.735 3.576; H 1.408 0.020 3.510; H 2.752 1.492 1.890; H 3.980 0.744 0.834; H 4.277 0.865 2.592; H 3.605 -0.665 -1.905; H 4.158 1.027 -1.881; H 4.182 0.104 -3.410; H 2.013 -0.474 -4.580; H 1.360 -1.259 -3.103; H 0.441 0.032 -3.891; H -3.696 1.122 1.466; H -4.565 1.018 -0.085; H -4.699 2.494 0.914; H -2.728 4.068 1.127; H -1.187 3.721 0.285; H -1.654 2.739 1.681; H -1.330 1.007 4.530; H -2.902 0.449 5.172; H -2.823 1.361 3.641; H -1.362 -2.742 3.877; H -2.068 -1.945 5.307; H -0.477 -1.430 4.693; H 2.618 -3.572 2.190; H 3.412 -4.814 1.188; H 1.661 -4.525 1.029; H 1.955 -4.147 -1.513; H 3.702 -4.467 -1.310; H 3.142 -2.967 -2.098; H 1.876 4.374 0.626; H 3.135 5.093 -0.422; H 3.458 3.581 0.469; H 0.739 3.600 -2.937; H 0.252 4.407 -1.424; H 1.552 5.105 -2.425; H -2.565 -0.911 -3.954; H -4.122 -0.126 -4.351; H -3.953 -1.092 -2.861; H -2.011 2.793 -3.207; H -2.996 2.156 -4.553; H -1.412 1.426 -4.181; H -2.798 -2.698 2.007; H 3.623 -1.449 1.978; H 2.230 1.675 -3.349; H -3.131 2.859 -1.008; H -3.168 -1.099 3.238; H 3.893 -2.549 0.267; H 2.995 3.115 -1.949; H -3.885 1.360 -2.352"}}}, "run_times": ["r²SCAN single point on a molecule, to choose its spin, in VASP (93 atoms): 161 s on 32 vCPUs (AMD EPYC).", "rev-vdW-DF2 relaxation of a crystal and its cell in VASP (372 atoms): 9,832 s on 32 vCPUs (AMD EPYC).", "single points on a crystal, up to r²SCAN+rVV10, in VASP (372 atoms): 1,741 s on 32 vCPUs (AMD EPYC).", "single points on a crystal, up to PBE0, in VASP (372 atoms): 8,662 s on 32 vCPUs (Intel Xeon).", "rev-vdW-DF2 single point on a molecule in its crystal's shape, in VASP, 2 runs (93 atoms): 187 to 223 s each on 32 vCPUs (AMD EPYC, Intel Xeon).", "a search of a molecule's shapes, with the learned potential OrbMol-v2 (93 atoms): 799 s on 8 vCPUs (AMD EPYC).", "rev-vdW-DF2 relaxation of a molecule in VASP, 2 runs (93 atoms): 1,815 to 1,960 s each on 32 vCPUs (AMD EPYC).", "single points on a molecule, up to r²SCAN+rVV10, in VASP (93 atoms): 501 s on 32 vCPUs (Intel Xeon).", "single points on a molecule, up to PBE0, in VASP (93 atoms): 501 s on 32 vCPUs (Intel Xeon)."]}